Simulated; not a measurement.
{"formula": "HfTiZn17", "space_group": "R3m", "property": "relaxed structure and formation energy", "method": {"name": "r²SCAN", "program": "dft", "known_error": "On alloys and other crystals with few anions or none in our tests, it missed measured formation enthalpies by 0.05 eV per atom and volumes by 1.5% on average. Its competing phases and elements may have used any of our builds. Put on one zero, their energies agreed within 0.13 meV per atom in nine of ten, but about one magnetic run in fifty ended in another state."}, "notes": ["A learned potential took the relaxation's first steps, and DFT finished it. No distortion of lower symmetry was looked for, except any that an order of spins or orbitals brings, so the crystal may be unstable against one.", "The values with spin–orbit coupling rest on a further run, with no atom moved and the spins started along c. All the others leave it out.", "The hull is built from a list of measured and predicted phases of these elements, in the same method. Most of those were relaxed by a learned potential and then loosely by DFT, which in a few left the potential's cell as it was.", "In our tests the cohesive energies of 22 transition metals missed by 0.4 eV per atom on average, and a compound carries its elements' errors in proportion.", "The states at the Fermi level are averaged over about 0.1 eV.", "A label such as Zn1 counts that element's sites, in the structure's order.", "The formation energy is relative to hcp Hf, ω-Ti (lower in r²SCAN than its usual form) and hcp Zn.", "Our list of phases has no other structure of this formula, so none was compared."], "caution": "Some of these results are doubtful; see the notes after them.", "values": {"formation_energy_eV_per_atom": -0.098, "energy_above_hull_meV_per_atom": 30, "cohesive_energy_eV_per_atom": 2.0, "band_gap_eV": 0.0, "states_at_fermi_level_per_eV_per_atom": 0.28, "unenhanced_sommerfeld_coefficient_mJ_per_K2_per_mol_of_atoms": 0.66, "density_g_per_cm3": 8.05, "volume_Å3_per_atom": 14.52, "magnetic_order": "antiferromagnetic", "kind_of_order_is_decided_in_this_method": true, "net_moment_μB_per_formula_unit": 0.0, "formation_energy_with_spin_orbit_eV_per_atom": -0.098, "band_gap_with_spin_orbit_eV": 0.0, "states_at_fermi_level_with_spin_orbit_per_eV_per_atom": 0.28, "dimensions_of_bonding": 3, "is_polar": true, "nearest_neighbours_Å": {"Zn–Zn": 2.44, "Ti–Zn": 2.89, "Hf–Zn": 2.97}, "neighbours": {"Hf": "19 Zn at 2.97 to 3.32 Å", "Ti": "19 Zn at 2.89 to 3.41 Å", "Zn1": "13 Zn at 2.58 to 2.96 Å and 1 Ti at 2.89 Å", "Zn2": "13 Zn at 2.58 to 2.94 Å and 1 Hf at 2.97 Å", "Zn3": "9 Zn at 2.44 to 2.75 Å, 1 Hf at 3.12 Å and 2 Ti at 3.17 and 3.41 Å", "Zn4": "10 Zn at 2.51 to 2.66 Å, 1 Hf at 3.23 Å and 1 Ti at 3.29 Å [icosahedron]", "Zn5": "9 Zn at 2.44 to 2.83 Å, 1 Ti at 3.09 Å and 2 Hf at 3.26 and 3.32 Å [distorted icosahedron]", "Zn6": "10 Zn at 2.51 to 2.96 Å, 1 Ti at 2.99 Å and 1 Hf at 3.02 Å"}, "lowest_mixture_of_other_formulas": [{"formula": "Hf5Zn39", "space_group": "C2/m", "share_of_atoms": 0.463, "formation_energy_eV_per_atom": -0.155, "structure_is_by_analogy": true}, {"formula": "Ti5Zn39", "space_group": "C2/m", "share_of_atoms": 0.384, "formation_energy_eV_per_atom": -0.119, "structure_is_by_analogy": true}, {"formula": "TiZn16", "space_group": "Cmcm", "share_of_atoms": 0.153, "formation_energy_eV_per_atom": -0.068, "structure_is_from": "the Materials Project"}], "energy_above_that_mixture_meV_per_atom": 30}, "structure": {"cell": {"a": 8.653, "c": 12.761}, "sites": [["Hf", "3a", 0, 0, -0.0014], ["Ti", "3a", 0, 0, 0.3368], ["Zn", "3a", 0, 0, 0.5632], ["Zn", "3a", 0, 0, 0.7656], ["Zn", "9b", 0.1629, 0.8371, 0.1504], ["Zn", "9b", 0.1692, 0.8308, 0.5013], ["Zn", "9b", 0.1753, 0.8247, 0.8475], ["Zn", "18c", 0.0283, 0.359, 0.333]], "relaxed_in": "r²SCAN", "before_relaxation": {"source": "a calculated one from the Alexandria database", "space_group": "R3m", "cell": {"a": 8.777, "c": 12.928}, "sites": [["Hf", "3a", 0, 0, 0], ["Ti", "3a", 0, 0, 0.3389], ["Zn", "3a", 0, 0, 0.5628], ["Zn", "3a", 0, 0, 0.7648], ["Zn", "9b", 0.1692, 0.8308, 0.1477], ["Zn", "9b", 0.1746, 0.8254, 0.5037], ["Zn", "9b", 0.1841, 0.8159, 0.8482], ["Zn", "18c", 0.0291, 0.3593, 0.3335]]}}, "notes_on_the_results": {"notes": ["Only some starts reach its moments, and DFT often gives such a metal moments that the real one lacks, so this one's may not be real."]}, "run_times": {"relaxation_and_ground_state": ["The learned potential PET-MAD, first guess at the structure, which DFT may not use (19 atoms): 13 s on 4 vCPUs (AMD EPYC).", "r²SCAN single point, 7 runs (19 atoms): from 10 s (112 k-points, light settings) to 22 s (112 k-points, spin-polarised, light settings) on 4 vCPUs (AMD EPYC), summing to 1.9 min.", "r²SCAN single point, 7 runs: from 25 s (19 atoms, 400 k-points) to 3.4 min (38 atoms, 64 k-points, spin-polarised, light settings) on 16 vCPUs (Intel Xeon), summing to 13 min.", "r²SCAN relaxation, 4 runs: from 16 s (19 atoms, 400 k-points, 4 steps) to 3.1 min (38 atoms, 108 k-points, spin-polarised, 4 steps) on 16 vCPUs, summing to 5.0 min.", "r²SCAN single point with band energies (38 atoms, 200 k-points, bands at 60 k-points, spin-polarised): 2.8 min on 16 vCPUs (Intel Xeon).", "r²SCAN single point with density of states (38 atoms, 50 k-points, 400-point k-mesh for the density of states, spin-polarised): 1.7 min on 16 vCPUs (Intel Xeon).", "r²SCAN+SOC single point with density of states (38 atoms, 50 k-points, 400-point k-mesh for the density of states): 5.6 min on 16 vCPUs (Intel Xeon).", "Together these used 7.7 vCPU-hours."]}}